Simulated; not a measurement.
{"step": "CHCC* → CH* + C2*", "face": "η₂-CuAl(001)", "about": "Part of a network of reactions for the thermal atomic layer deposition of CuAl on itself. The slab was cut from the crystal at rev-vdW-DF2's lattice (a = 12.064, b = 4.085, c = 6.914 Å), and is 11.3 Å thick, with its lowest 70% of atoms held and Al and Cu outermost. That cell is monoclinic, with β = 124.9°. In rev-vdW-DF2 it had the lowest surface energy of 43 endings of 6 low-index faces that aren't polar, each in its smallest cell, at chemical potentials midway between those of the film's equilibria with its two neighbouring solids. In rev-vdW-DF2's tests of this slab with Cl, CO and an adatom, a finer k-mesh than the energies' moved an energy of adsorption by up to 0.02 eV (1.6%), a wider cell (where the site was the same) by 0.01 eV (1.1%), and more held layers by 0.05 eV (3.6%), where the percentages are of those energies' mean size. The film is taken to be this form of the crystal, though it may grow in another, or be amorphous.", "method": "Plane-wave PAW DFT in our DFT code. rev-vdW-DF2 made the structures and vibrations, from starts that learned potentials proposed, and r²SCAN+rVV10, optB88-vdW and RPBE are single points on those structures. optB88-vdW is close kin to rev-vdW-DF2, so their agreement shows little, and RPBE has no dispersion, so it binds large fragments too weakly. A star marks what is adsorbed. Each fragment is alone in its cell on a clean face, where a film that grows is crowded and rough. Energies are electronic, with no zero-point energy unless they say so. The slab is Al60Cu55, with its lowest 80 atoms held, in a cell of 1.23 nm² by 27.5 Å, with a dipole correction. Its k-mesh is 2×2 shifted for structures and 3×3 shifted for energies, which are extrapolated from a Gaussian smearing of 0.2 eV. Each energy had a search for lower electronic states. rev-vdW-DF2's also tested for a magnet, and the other methods have spin only where it found one. Wavenumbers are with the slab held still, so by the reduced mass the stretch of a bond to one of its atoms is too low, by up to about half where that atom is much the lighter. Reactants and products are each at their lowest found, and apart, from runs that aren't among those timed here. Atoms count as bonded within 1.22 times the sum of their covalent radii plus 0.1 Å, and hollows of different stacking aren't told apart.", "search": "The learned potential PET-MAD began 18 scans and 40 guesses with the bonds half made, and refined the lowest, which it also tried at 24 other places. Another learned potential climbed from 32 copies of the lowest tops. DFT tried 2 of the lowest paths, and a lower one may exist. Moves between sites and conformers are taken to be faster than the step. One calculator jumped between all these structures, which is the likely cause of any warning on its trajectory's energy.", "known_errors": ["Against 15 barriers of small molecules on Ru, Rh, Ir and NiAl, derived from measurements (three are those of functionals that match molecular beams, one of them RPBE), the mean absolute error was 0.41 eV (46% of the mean size) in rev-vdW-DF2, 0.50 (55%) in r²SCAN+rVV10, 0.35 (39%) in optB88-vdW and 0.16 (18%) in RPBE. On average rev-vdW-DF2 put the 7 from the gas 0.56 eV (77%) too low, the 5 splittings on the surface 0.29 eV (31%) too low and the 3 recombinations 0.28 eV (22%) too high. In rev-vdW-DF2, 29 differences between them of over 0.2 eV (0.87 on average) were 58% off, and 86% had the right sign. So rev-vdW-DF2 missed our pass mark (0.2 eV and 25%, with differences under 50% off and 85% right in sign). RPBE met it. Trends between faces are barely tested. No measured case had a halogen, a precursor or a large ligand, or was on Mo or a silicide.", "A random 162 steps were searched again on PET-MAD alone, about three times as hard and from another seed. In rev-vdW-DF2 its top was over 0.1 eV lower (about 14% of a typical barrier) in 24, and that much higher in 11. Only 10 of the lower ones were converged saddles that lead to the products, and those were at most 0.5 eV lower.", "As a test of the program alone, VASP made r²SCAN+rVV10 single points on the same structures for 1099 steps of smaller fragments without spin. Its barriers differed from our DFT code's by a mean 0.004 eV (0.6% of their mean size), and by at most 0.03."], "outcome": "The top is a saddle that was converged on DFT's forces, with a negative curvature along its mode. DFT relaxations from its two sides gave the structures before and after it. Those could stop at 0.05 eV/Å, so either may be a shelf and no true minimum.", "top_above_the_reactants_eV": {"r²SCAN+rVV10": 1.98, "optB88-vdW": 1.95, "RPBE": 2.11}, "reaction_energy_eV": {"rev-vdW-DF2": 0.53, "r²SCAN+rVV10": 0.31, "optB88-vdW": 0.52, "RPBE": 0.58, "range": "0.27 eV, 56% of their mean size (0.22 eV without RPBE)", "signs": "agree"}, "rates": {"about": "By transition-state theory, at kT/h over the highest in free energy of the top and the two sides, with no tunnelling, diffusion or count of equivalent paths. Where two fragments meet, a constant is per site, and is to be multiplied by both coverages. The adsorbate's atoms vibrate harmonically on a rigid slab, with imaginary modes and those under 50 cm⁻¹ raised to that, which understates the entropy of what is loosely bound.", "°C": [200, 300, 400], "forward": {"rev-vdW-DF2_zero_point_change_to_the_top_eV": -0.1, "rev-vdW-DF2_prefactor_over_the_top_at_300_°C_per_s": "7.3e+12", "log10_rate_constant_per_s": {"rev-vdW-DF2": [-6.6, -3.2, -0.7], "r²SCAN+rVV10": [-7.2, -3.7, -1.2], "optB88-vdW": [-6.8, -3.3, -0.9], "RPBE": [-8.6, -4.8, -2.1], "range": [2.0, 1.6, 1.4], "range_without_RPBE": [0.6, 0.5, 0.5]}}, "backward": {"rev-vdW-DF2_zero_point_change_to_the_top_eV": -0.04, "rev-vdW-DF2_prefactor_over_the_top_at_300_°C_per_s": "4.5e+12", "log10_rate_constant_per_s": {"rev-vdW-DF2": [-1.8, 0.7, 2.5], "r²SCAN+rVV10": [-4.8, -1.7, 0.4], "optB88-vdW": [-2.1, 0.5, 2.3], "RPBE": [-3.3, -0.5, 1.5], "range": [3.0, 2.4, 2.1], "range_without_RPBE": [3.0, 2.4, 2.1]}}}, "in_rev-vdW-DF2": {"apart": {"CHCC*": "C to 2 Al; C to 1 Al and 1 Cu", "CH*": "C to 2 Al and 2 Cu", "C2*": "C to 1 Al and 1 Cu (×2)"}, "along_the_path": {"before": {"eV_against_the_top_on_the_structures_mesh": -0.21, "parting_C2–C3_Å": 1.53, "bonded": "C to 2 Al and 1 Cu; C to 1 Al and 1 Cu; C to 2 Al and 2 Cu"}, "top": {"eV_against_the_top_on_the_structures_mesh": 0.0, "bonded": "C to 2 Al and 1 Cu; C to 1 Al and 2 Cu; C to 2 Al and 2 Cu"}, "after": {"eV_against_the_top_on_the_structures_mesh": -1.28, "parting_C2–C3_Å": 3.29, "bonded": "C to 2 Al (×2); C to 2 Al and 2 Cu"}}, "at_the_top": {"bonds_to_the_slab_Å": {"C1–Al(s)": [2.03, 2.13], "C1–Cu(s)": [2.21], "C2–Cu(s)": [2.19, 2.29], "C3–Al(s)": [2.04, 2.24], "C3–Cu(s)": [2.09, 2.16]}, "own_bonds_Å": {"C1–C2": 1.38, "C3–H4": 1.1}, "bader_charge_e": -3.14, "bader_charges_e": {"C1": -1.22, "C2": -0.79, "C3": -1.18, "H4": 0.04}, "work_function_eV": {"clean": 4.09, "with_it": 4.11}, "d_band_centre_of_the_bonded_atoms_when_clean_eV": -3.6, "largest_move_of_a_slab_atom_Å": 1.47, "wavenumbers_cm-1": "244i 235 281 348 400 437 460 529 772 884 1264 2969", "structure_Å": "C1 0.00 0.00 0.81; C2 1.35 -0.23 0.72; C3 3.03 0.70 0.97; H4 3.01 0.83 2.06; Cu(s) 0.41 -0.07 -1.36; Al(s) -1.10 1.57 0.14; Al(s) -0.85 -1.85 0.21; Al(s) 2.79 -1.51 0.65; Cu(s) 1.57 1.80 -0.06; Cu(s) 4.77 -0.17 0.03; Al(s) 4.02 2.22 0.05"}}, "notes_on_the_results": {"doubts": ["The top moves an atom of the slab by 1.47 Å, so it doesn't simply lie on the face as that was cut."]}, "run_times": ["a search for a fragment's poses with the learned potential PET-MAD (119 atoms): 798 s on 16 vCPUs (Intel Xeon).", "a search for a step's saddles with the learned potential PET-MAD (119 atoms): 902 s on 16 vCPUs (Intel Xeon).", "rev-vdW-DF2 search for a saddle and its ends in our DFT code, with the learned potential PET-MAD choosing the steps (119 atoms): 1,369 s on 16 vCPUs (AMD EPYC).", "rev-vdW-DF2 relaxation of a slab in our DFT code (115 atoms): 109 s on 16 vCPUs (Intel Xeon).", "rev-vdW-DF2 single point on a slab in our DFT code, with a search for lower electronic states, 3 runs (115 to 119 atoms): 61 to 696 s each on 16 vCPUs (AMD EPYC, Intel Xeon).", "r²SCAN+rVV10 single point on a slab in our DFT code, with a search for lower electronic states, 2 runs (115 to 119 atoms): 171 to 214 s each on 16 vCPUs (AMD EPYC).", "optB88-vdW single point on a slab in our DFT code, with a search for lower electronic states, 2 runs (115 to 119 atoms): 58 to 266 s each on 16 vCPUs (AMD EPYC, Intel Xeon).", "RPBE single point on a slab in our DFT code, with a search for lower electronic states, 2 runs (115 to 119 atoms): 43 to 56 s each on 16 vCPUs (AMD EPYC).", "searches for saddles and their ends with a learned potential, and not DFT (119 atoms): 16 s on one shared H100.", "rev-vdW-DF2 force constants of an adsorbate by finite differences in our DFT code (119 atoms): 694 s on 16 vCPUs (Intel Xeon)."]}